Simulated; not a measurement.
{"formula": "MgGa2Te4", "space_group": "I-42m", "property": "lattice thermal conductivity", "of": {"temperature_K": 300}, "method": {"name": "the phonons' Boltzmann equation with three-phonon, four-phonon and isotope scattering, and wave-like tunnelling between branches, on forces from r²SCAN+rVV10", "program": "The DFT code, phono3py 4.13 and FourPhonon 1.3, with our own scripts for the force constants", "known_error": "In our test of r²SCAN near 300 K on 44 crystals that are bonded in three dimensions, it lay typically 13% above single crystals' measured values and 50% above polycrystals', and one in ten was off by a factor of 2."}, "notes": ["The crystal is taken as perfectly ordered, and any mixing of its elements on one kind of site, as in a solid solution, would usually lower the conductivity, and greatly if their masses differ widely.", "The conductivity is a mean over directions, for the perfect lattice as it is at 0 K, whether or not that survives to this temperature.", "The force constants were fitted to the forces in 148 randomly displaced supercells, with Born charges found by perturbation theory with r²SCAN.", "The strongest bonds set the cubic forces' share, which says little of a loosely held atom.", "The carriers' medians are weighted by the heat that each mode carries, and that of the free path needn't be the product of the other two. These medians follow whichever modes still carry the heat, so more scattering can raise them.", "The carriers' speed along a direction is only its part that way, and the figures that name no direction are of the mean.", "Branches are counted from the lowest at each wavevector.", "The phonons' mesh has 1,690 wavevectors, and a listed mode's share of the heat is that of all its equivalent wavevectors together. The modes nearest Γ also stand for the longer waves that the mesh misses, so their shares, and those of the lowest frequencies, depend on the mesh.", "Tunnelling between branches is in the conductivity, and is left out of the shares of the heat and of the medians.", "The grains' walls are taken to scatter every phonon. The values by axis within one grain include tunnelling.", "Wavevectors q are in the reciprocal axes of the conventional cell.", "The values leave out spin–orbit coupling.", "The remaining notes are on the crystal's structure and ground state.", "Without spin–orbit coupling, a narrow gap in r²SCAN+rVV10 of a compound of Sb, Te, Hg or Tl can be too wide as well as too narrow.", "With spin–orbit coupling a gap in r²SCAN+rVV10 is usually too narrow, so it needn't be nearer the real one than the gap without."], "caution": "Some of these results are doubtful; see the notes after them.", "structure": {"cell": {"a": 5.957, "c": 12.484}, "sites": [["Mg", "2a", 0, 0, 0], ["Ga", "4d", 0, 0.5, 0.25], ["Te", "8i", 0.2255, 0.2255, 0.3773]], "relaxed_in": "r²SCAN+rVV10", "starting_structure": "a calculated one from the Alexandria database"}, "values": {"conductivity_W_per_m_K": 6.6, "conductivity_by_axis_W_per_m_K": {"a": 8.2, "b": 8.2, "c": 3.3}, "isotopically_pure_conductivity_W_per_m_K": 6.7, "conductivity_in_100_nm_grains_W_per_m_K": 3.9, "conductivity_by_axis_within_one_100_nm_grain_W_per_m_K": {"a": 5.0, "b": 5.0, "c": 1.7}, "frequency_below_which_heat_is_carried_in_100_nm_grains_cm-1": {"50%": 46, "90%": 83}, "percent_of_heat_by_the_lowest_three_branches_in_100_nm_grains": 60, "lattice_thermal_diffusivity_mm2_per_s": 5.2, "isochoric_heat_capacity_MJ_per_m3_K": 1.25, "heat_carriers": {"median_free_path_nm": 59, "median_speed_km_per_s": 1.7, "median_lifetime_ps": 33, "percent_of_heat_capacity_that_carries_half_the_heat": 2.9}, "heat_carriers_along_the_best_direction": {"median_speed_km_per_s": 1.3, "median_lifetime_ps": 29, "percent_of_heat_capacity_that_carries_half_the_heat": 2.3}, "heat_carriers_along_the_worst_direction": {"median_speed_km_per_s": 1.3, "median_lifetime_ps": 53, "percent_of_heat_capacity_that_carries_half_the_heat": 0.51}, "frequency_below_which_heat_is_carried_cm-1": {"50%": 38, "90%": 73}, "percent_of_heat_by_frequency_cm-1": {"0 to 20": 17, "20 to 30": 17, "30 to 40": 21, "40 to 50": 15, "50 to 60": 10, "60 to 70": 8, "70 to 80": 4, "80 to 90": 2, "90 to 100": 2, "over 100": 4}, "percent_of_heat_by_branch": {"1": 24, "2": 26, "3": 22, "4": 7, "5": 5, "6": 5, "7 to 21": 11}, "modes_that_carry_the_most_heat": [{"branch": 3, "at": "q = (1/13, 0, 0)", "equivalent_wavevectors": 4, "frequency_cm-1": 14, "speed_km_per_s": 3.2, "lifetime_ps": 180, "percent_of_heat": 2.0}, {"branch": 2, "at": "q = (1/13, 0, 0)", "equivalent_wavevectors": 4, "frequency_cm-1": 11, "speed_km_per_s": 2.5, "lifetime_ps": 240, "percent_of_heat": 1.6}, {"branch": 3, "at": "q = (1/13, 0, 1/5)", "equivalent_wavevectors": 8, "frequency_cm-1": 22, "speed_km_per_s": 3.0, "lifetime_ps": 74, "percent_of_heat": 1.5}, {"branch": 3, "at": "q = (2/13, 1/13, 1/5)", "equivalent_wavevectors": 16, "frequency_cm-1": 39, "speed_km_per_s": 3.3, "lifetime_ps": 39, "percent_of_heat": 1.4}, {"branch": 1, "at": "q = (1/13, 0, 1/5)", "equivalent_wavevectors": 8, "frequency_cm-1": 11, "speed_km_per_s": 1.5, "lifetime_ps": 260, "percent_of_heat": 1.4}, {"branch": 3, "at": "q = (1/13, 1/13, 1/5)", "equivalent_wavevectors": 8, "frequency_cm-1": 29, "speed_km_per_s": 3.5, "lifetime_ps": 53, "percent_of_heat": 1.3}, {"branch": 2, "at": "q = (1/13, 0, 1/5)", "equivalent_wavevectors": 8, "frequency_cm-1": 16, "speed_km_per_s": 2.3, "lifetime_ps": 100, "percent_of_heat": 1.3}, {"branch": 3, "at": "q = (1/13, 1/13, 0)", "equivalent_wavevectors": 4, "frequency_cm-1": 24, "speed_km_per_s": 3.8, "lifetime_ps": 90, "percent_of_heat": 1.3}], "heat_capacity_weighted_anharmonic_linewidth_percent_of_frequency": 0.81, "cubic_forces_at_classical_thermal_displacements_percent_of_harmonic": 20, "four_phonon_percent_of_heat_carrying_phonons_scattering": 10, "tunnelling_percent_of_conductivity": 1}, "ground_state": {"method": "r²SCAN+rVV10", "program": "dft", "energy_above_hull_meV_per_atom": 19, "magnetic_order": "none"}, "notes_on_the_results": {"notes": ["The conductivity would be 12% higher without four-phonon scattering, and 3% lower in the relaxation-time approximation.", "Our own correction for the longest sound waves, which phono3py's mesh samples poorly, gives 6% of the conductivity.", "By the fitted force constants, the lowest optical mode at Γ is 58 cm⁻¹, moving the atoms mostly perpendicular to c, with 78% of its kinetic energy on Te and 16% on Ga; and the lowest mode of the waves that double the cell, at q = (1/2, 1/2, 0), is 33 cm⁻¹, with 76% of its kinetic energy on Te and 17% on Ga. Under 40 cm⁻¹ the fit can be off by tens of cm⁻¹, and can hide a weak instability. A mode can be low because its atoms are heavy, so these shares needn't show which atom is held most loosely.", "A separate calculation of its harmonic spectrum, by frozen waves, found no imaginary mode at its own wavevectors.", "The remaining notes are on the crystal's structure and ground state.", "The crystal lies 19 meV per atom above another structure of this formula, one built by analogy with a form of ZnGa₂Te₄, in space group I-4."]}, "run_times": {"this_property": ["Drawing of randomly displaced supercells: 1 s on 4 vCPUs (AMD EPYC).", "r²SCAN+rVV10 single point, 120 runs: from 5 s (28 atoms, 2×2×2 k-mesh) to 39 s (35 atoms, 16 k-points) on 16 vCPUs, summing to 29 min.", "r²SCAN+rVV10 single point, 32 runs (21 atoms): from 23 s to 34 s (both of those: 12 k-points) on 4 vCPUs (Intel Xeon), summing to 16 min.", "r²SCAN DFPT permittivity and Born charges with their ground state (7 atoms, 147 k-points, 8×8×8 k-mesh for the density and further k-points of its own for the field's response): 1.8 min on 16 vCPUs (Intel Xeon).", "phono3py and FourPhonon, phonon Boltzmann transport with three-phonon scattering and randomly sampled four-phonon processes, after a fit of force constants to given forces (7 atoms, 1,690 three-phonon q-points): 5.7 min on 16 vCPUs (AMD EPYC).", "Together these used 11 vCPU-hours."]}}